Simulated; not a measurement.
{"formula": "Ca3NiPt8", "space_group": "R-3m", "property": "Bader charges", "method": {"name": "r²SCAN, with Bader's analysis of the density", "program": "our DFT code", "known_error": "In our tests on over 100 crystals, our DFT code's and VASP's mean charges of an element differed by 0.01 e in the median, and by about 0.3 e at most, in perchlorates, where our DFT code's match a calculation with all the electrons."}, "notes": ["Sites are numbered by element in the order of the structure's list, and are given only where an element's atoms differ by 0.05 e or more.", "A Bader charge is not an oxidation state: in a salt it's usually smaller, and in an alloy it also counts how the atoms share the space.", "Our own script averages the atoms' charges, and gives any maximum of the density on a bond between two like atoms of a non-metal or metalloid to those atoms.", "Electrons between the atoms, as in an electride, count as an atom's unless the density has a maximum there.", "The values leave out spin–orbit coupling."], "structure": {"cell": {"a": 5.374, "c": 25.694}, "sites": [["Ca", "3a", 0, 0, 0], ["Ca", "6c", 0, 0, 0.1412], ["Ni", "3b", 0, 0, 0.5], ["Pt", "6c", 0, 0, 0.3321], ["Pt", "18h", 0.1664, 0.8336, 0.2461]], "relaxed_in": "r²SCAN", "starting_structure": "a calculated one from the Open Quantum Materials Database"}, "values": {"mean_charges_e": {"Ca": 1.43, "Ni": 0.07, "Pt": -0.55}, "charges_of_unlike_sites_e": {"Ca1": 1.49, "Ca2": 1.4, "Pt1": -0.38, "Pt2": -0.6}, "mean_basin_volumes_Å3": {"Ca": 12.7, "Ni": 13.2, "Pt": 20.4}}, "ground_state": {"method": "r²SCAN", "program": "our DFT code", "energy_above_hull_meV_per_atom": 53, "magnetic_order": "none"}, "run_times": {"this_property": ["Our DFT code, r²SCAN single point with Bader charges (12 atoms, 512 k-points): 40 s on 4 vCPUs (AMD EPYC)."]}}